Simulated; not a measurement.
{"formula": "KCu2AsBr6", "space_group": "R-3", "property": "electric field gradients and quadrupole couplings", "method": {"name": "r²SCAN+rVV10", "program": "our DFT code", "known_error": "In our tests on 74 crystals, 83 quadrupole couplings of various elements lay typically 10% from the measured ones, and within 25% four times in five, though small ones can be far off."}, "notes": ["The gradients are for atoms at rest. Vzz is the tensor's principal value of largest size. A coupling is the size of eQVzz/h, for the isotope's tabulated quadrupole moment Q (Stone, IAEA, INDC(NDS)-0833, 2021).", "The remaining notes are on the crystal's structure and ground state.", "r²SCAN binds monovalent Cu in halides too weakly against divalent Cu and the metal, by 0.3 to 0.5 eV for each Cu atom in our tests against measurement. So it makes the real CuCl, CuBr and CuI unstable, and halides with less Cu too stable.", "r²SCAN+rVV10 puts Cu's and Ag's filled d levels too high, so such a compound's gap is typically 1 to 2 eV too narrow, and can close."], "values": {"sites": {"K": {"Vzz_1e21_V_per_m2": -0.3, "asymmetry": 0.0, "isotope": "39K", "quadrupole_coupling_size_MHz": 0.431, "highest_NQR_line_MHz": 0.215}, "Cu": {"Vzz_1e21_V_per_m2": 8.64, "asymmetry": 0.0, "Vzz_axis": "along c", "isotope": "63Cu", "quadrupole_coupling_size_MHz": 46.0, "highest_NQR_line_MHz": 23.0}, "As": {"Vzz_1e21_V_per_m2": -0.7, "asymmetry": 0.0, "isotope": "75As", "quadrupole_coupling_size_MHz": 5.23, "highest_NQR_line_MHz": 2.61}, "Br": {"Vzz_1e21_V_per_m2": 27.9, "asymmetry": 0.76, "isotope": "79Br", "quadrupole_coupling_size_MHz": 208, "highest_NQR_line_MHz": 114}}}, "structure": {"cell": {"a": 7.077, "c": 20.451}, "sites": [["K", "3a", 0, 0, 0], ["Cu", "6c", 0, 0, 0.2313], ["As", "3b", 0, 0, 0.5], ["Br", "18f", 0.0132, 0.3717, 0.0914]], "relaxed_in": "r²SCAN+rVV10", "starting_structure": "a calculated one from the Alexandria database"}, "ground_state": {"method": "r²SCAN+rVV10", "program": "our DFT code", "energy_above_hull_meV_per_atom": 86, "magnetic_order": "none"}, "repeats": [{"of": "a calculation of field gradients", "report": ["Electric field gradients at Cu, by VASP in r²SCAN+rVV10, for the crystal at rest. Vzz is the tensor's principal value of largest size, in 10²¹ V/m², and η its asymmetry. C_Q is the size of eQVzz/h, for ⁶³Cu, which has spin 3/2 and Q = −220 mb. Every atom is held where it was in our DFT code's calculation of the field gradients.", "Cu: Vzz = +8.87 along c and η = 0, so ⁶³Cu has C_Q = 47.2 MHz and its NQR line at 23.6 MHz.", "Vzz at other sites: K −0.29, As −0.67, Br +27.3.", "In our tests in r²SCAN, gradients of over 10²¹ V/m² differed between the two codes by 2.5% in the median, and by 14% or more at one site in ten.", "The number of sites follows from the structure, which the repeat holds, so it isn't checked."]}], "notes_on_the_results": {"notes": ["By Löwdin's projections, Cu's d orbitals hold 9.85 electrons, and dxy + dx²−y² − (dxz + dyz)/2 − dz² is −0.03, with z along the axis of Vzz. These counts move charge from anions to cations, so they compare only between sites with like neighbours, and to about 0.03 electron. A positive imbalance makes Vzz more positive, but uneven p orbitals, which aren't counted, often outweigh it."]}, "run_times": {"this_property": ["Our DFT code, r²SCAN+rVV10 single point with electric field gradients (10 atoms, 162 k-points): 43 s on 4 vCPUs (Intel Xeon).", "Our DFT code, r²SCAN+rVV10 single point (10 atoms, 162 k-points): 41 s on 4 vCPUs (Intel Xeon).", "Together these used 5.6 vCPU-minutes."]}}